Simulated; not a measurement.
{"material": "amorphous Si₇₉B₂₁ oxynitride with 29% N", "nominal_atomic_percent": {"B": 7.91, "N": 18.08, "O": 44.26, "Si": 29.75}, "how_its_cells_were_made": "The learned potential PET-MAD-S 1.6 cooled 6 melts of about 100 atoms (starting temperature 3800 to 4500 K) at 110 to 120 K/ps, with its pressure corrected to DFT's, to 45% of their starting temperature, and then to 300 K in a few ps. VASP, in r²SCAN+rVV10 without spin, then relaxed each glass's atoms and volume at 0 K. Springs kept the hot anions from pairing. So fast a quench leaves more disorder than a real glass has, and the composition may really crystallise or unmix.", "caution": "Some of these results are doubtful; see the notes after them.", "cell": "Number 6 of 6. One cell's values scatter about the glass's.", "atoms_in_the_cell": {"B": 8, "N": 18, "O": 45, "Si": 30}, "structure": {"method": "A learned potential's quench, last relaxed in r²SCAN+rVV10 by our DFT code.", "cubic_cell_side_angstrom": 11.135, "positions_angstrom": {"B": [[5.58, 6.44, 8.91], [4.81, 10.03, 5.08], [6.44, 0.47, 8.81], [6.31, 0.34, 6.52], [0.6, 10.39, 10.15], [6.44, 5.79, 4.22], [1.97, 0.25, 8.29], [0.78, 9.99, 2.97]], "N": [[8.55, 9.22, 4.2], [7.44, 0.62, 9.89], [5.0, 11.09, 6.0], [3.28, 2.34, 6.42], [1.81, 3.82, 2.11], [6.0, 9.41, 0.02], [3.21, 0.96, 8.44], [10.62, 2.32, 2.59], [10.08, 10.31, 6.32], [4.93, 6.8, 0.75], [6.9, 6.89, 4.67], [2.21, 6.89, 10.86], [1.31, 2.61, 0.03], [3.77, 4.64, 0.41], [0.96, 0.35, 9.32], [6.0, 5.25, 9.66], [6.28, 7.69, 8.99], [6.03, 1.28, 7.65]], "O": [[8.33, 4.86, 8.0], [1.65, 10.86, 7.02], [8.35, 10.51, 1.01], [5.9, 9.37, 4.63], [1.24, 9.23, 10.17], [7.5, 11.03, 6.11], [4.46, 6.37, 8.13], [9.93, 8.61, 1.8], [0.52, 5.16, 3.97], [10.23, 4.05, 0.96], [9.94, 6.94, 3.8], [10.82, 10.86, 2.44], [7.86, 3.41, 10.01], [4.15, 8.89, 2.0], [8.35, 6.3, 10.11], [8.8, 7.41, 7.82], [10.69, 10.58, 11.04], [0.62, 0.7, 4.69], [1.13, 2.77, 8.43], [2.0, 10.29, 2.54], [4.65, 4.51, 6.24], [6.48, 4.53, 1.07], [2.9, 4.57, 4.49], [8.38, 9.08, 9.93], [6.72, 8.3, 2.36], [0.3, 9.07, 3.82], [3.59, 3.82, 8.62], [1.76, 7.7, 8.22], [6.13, 2.29, 2.42], [2.26, 5.38, 7.12], [10.93, 5.86, 8.08], [4.5, 0.19, 2.79], [3.56, 9.71, 4.55], [9.13, 0.73, 4.25], [8.51, 2.0, 0.86], [5.83, 10.35, 8.77], [9.64, 5.5, 5.88], [6.0, 4.67, 3.7], [3.75, 2.1, 1.34], [2.65, 6.27, 2.44], [4.28, 2.5, 4.06], [8.25, 3.77, 2.83], [10.03, 1.99, 9.85], [0.62, 6.99, 5.88], [3.76, 8.82, 9.51]], "Si": [[5.35, 5.24, 0.13], [1.98, 5.03, 3.26], [6.68, 3.8, 2.47], [3.2, 6.3, 0.85], [3.79, 5.04, 7.54], [4.33, 1.08, 7.09], [8.48, 1.97, 10.36], [0.44, 3.21, 1.4], [3.56, 10.02, 2.95], [7.49, 10.2, 10.79], [2.28, 8.06, 9.75], [5.51, 8.32, 1.28], [9.42, 5.92, 7.44], [4.62, 1.78, 2.66], [0.53, 1.97, 9.75], [7.0, 8.41, 3.97], [9.26, 3.05, 1.82], [5.34, 9.03, 9.58], [9.9, 8.47, 3.44], [1.12, 6.51, 7.38], [2.7, 2.61, 8.04], [10.55, 1.02, 3.59], [9.88, 10.08, 1.17], [10.78, 6.12, 4.91], [2.81, 3.31, 0.8], [3.79, 3.49, 5.25], [7.67, 4.91, 9.49], [8.0, 7.66, 9.23], [8.8, 10.57, 5.28], [0.37, 10.94, 6.07]]}}, "density": {"method": "The volume that VASP's r²SCAN+rVV10 gave after the learned potential's quench.", "known_error": "It was 4% from the measured density (root mean square) in 45 oxide glasses and dense films.", "g_per_cm3": 2.29}, "thermal_conductivity": {"method": "Calculated by the harmonic theory of Allen and Feldman, in r²SCAN+rVV10 without spin, by our plane-wave PAW DFT code. That relaxed the cell's atoms again at its volume, to 0.003 eV/Å, and found its force constants by perturbation theory, at 500 eV and Γ. They were interpolated to 4×4×4 wavevectors, with the long-ranged forces of the Born charges. A mode's diffusivity sums its couplings to the others by the heat flux, and we gave that sum's delta function a Gaussian's standard deviation of 1.7 meV, which is four spacings of the lower half of the modes. The modes have Bose–Einstein statistics, and the structure is frozen at every temperature. Anharmonicity, the long free paths of sound waves, any electrons' heat and a film's interfaces are left out.", "known_error": "It usually reads low, and it failed its check on films. For about 55 bulk oxide glasses at room temperature, it gave a median 0.8 of the measured value, and 0.65 to 1.1 for eight in ten. About a quarter of those were measured as diffusivities, which we multiplied by our own heat capacities. For 19 oxide and nitride films the median was 0.8 too, but that range was 0.5 to 1.6, and it predicted the changes between one laboratory's films no better than assuming none. In–Zn and In–Ga–Zn oxides read 0.45 to 0.75, and no oxide of Hf or Zr could be checked. Other temperatures are nearly unchecked, and the cold values can be much lower still, as Si₃N₄'s was at 100 K.", "at_300_k_w_per_m_k": 0.856, "along_x_y_and_z_at_300_k_w_per_m_k": [0.987, 0.797, 0.786], "by_temperature_w_per_m_k": {"100 K": 0.389, "150 K": 0.561, "200 K": 0.687, "250 K": 0.783, "300 K": 0.856, "400 K": 0.96, "500 K": 1.03, "600 K": 1.07}}, "dielectric_response": {"method": "Perturbation theory in r²SCAN+rVV10 by our DFT code, on a shifted 2×2×2 mesh, with the ions' part from the harmonic modes at Γ. One soft mode can dominate that part in a cell.", "known_error": "These weren't themselves checked against measurements. In 356 oxide cells both constants were a median 2% above those of a method in VASP, whose static constant erred by about 25% against measured oxides. That one was 1.6 to 1.8 times too high for five of nine films with much La or Zr, and only 0.4 to 0.6 of the four highest measured constants, those of Nb₂O₅, SrTa₂O₆, LaLuO₃ and a bismuth borate.", "electronic_dielectric_constant": 2.53, "static_dielectric_constant": 4.44, "mean_born_charges_e": {"B": 2.09, "N": -1.97, "O": -1.69, "Si": 3.16}}, "notes_on_the_results": {"caution": ["In this cell, as last relaxed in r²SCAN+rVV10 by our DFT code, boron has only two neighbours within 2 Å at 1 of 8 sites. The learned potential's fast quench often leaves such atoms, which a real glass needn't have. In r²SCAN+rVV10, cells with them typically have a harmonic mode at 1,800 to 2,100 cm⁻¹, which cells without them lack."]}, "run_times": ["r²SCAN+rVV10 relaxation, perturbation theory with a field and Allen–Feldman sums in our DFT code (101 atoms): 423 s on 16 vCPUs (AMD EPYC)."]}